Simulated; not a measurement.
{"material": "amorphous SiO₂/largely crystalline HfO₂ with an oxide layer of 50% Be and 50% P, at 3.6×10¹⁴ cations/cm²", "family": "thinner and thicker dipole layers between amorphous silica and largely crystalline hafnia", "design": {"dopant": "P", "codopant": "Be", "share": 50, "cations": 4}, "added_cations_1e14_per_cm2": {"Be": 1.81, "P": 1.81}, "method": "Learned potentials made this structure. NEP89 quenched the two films, and PET-MAD relaxed them, and then, with every mass set to 25 u, melted the middle of the stack at 5000 K, held it at 3200 K for 4.5 ps, cooled it to 1400 K in 9 ps and then to 100 K, and relaxed it. r²SCAN at 500 eV (PAW, Γ point, dipole correction) then relaxed it for up to 12 steps, towards 0.12 eV/Å. Atoms tagged 0 stayed where the potentials put them, and those tagged 2 moved as one body. The undoped stacks' and crystalline oxides' values were calculated beforehand in the DFT code, with the same PAW files. A threshold shift is the vacuum step of a blank, which is the same stack with a layer of HfO₂, less this stack's. In trials with P alone, at eight cations a cell, no chain of bonds joined the silica to the hafnia in 3 of 16 cells. The shift of such a cell is that of two separate faces with the oxide between them, and not of a bonded gate stack. The blank's layer has as many cations as this one. What HSE06 adds to the blank is taken from a blank with eight. No cell was tested for whether bonds still join the silica to the hafnia.", "check_against_measurements": "At this dose the method failed its check. With La, Al and Y, mean shifts from the blank were 0.165 V off, where predicting no shift gives 0.166, though the three came out in the measured order. From the stack with no layer, which wasn't the check's zero, they were 0.05 V off. The measured values were interpolated or scaled from other doses, and the other elements and quantities are unchecked at this one. No measured shift was compared for Be. No measured shift was compared for P.", "limits": "There is no silicon channel, gate metal or fixed charge, and the layer was put at the interface by hand. The potentials have no explicit long-range electrostatics. PET-MAD's energies favour large dipoles more than r²SCAN's do, so it probably exaggerates differences between layers. The slab's free faces can set its gap. The melt's height is fixed by an assumed volume for each oxide, which the added thickness mostly repeats.", "note": "This is one small glass. Its step scatters from glass to glass by 0.6 to 1.2 V, depending on the layer, so only the mean of many is a prediction. A state's shares are as the DFT code divides it among the atoms, and another division would give other shares.", "zero_of_the_shifts": "The blank only adds HfO₂ to HfO₂, which should shift nothing, yet its vacuum step lies 0.21 ± 0.05 V from that of the stack with no layer, for an unknown cause. So the zero of these shifts is unsure by about that much, and those from the blank were mostly more negative than the measured ones. This layer's mean shift is negative from the blank and positive from the stack with no layer, so the calculation doesn't show which way it moves a threshold.", "threshold_shift_of_all_cells_V": {"mean": -0.17, "standard_error": 0.089, "cells": 127, "mean_from_the_stack_with_no_layer": 0.041}, "r2SCAN": {"vacuum_step_hafnia_less_silica_eV": -3.197, "slab_gap_eV": 3.298, "highest_filled_state_shares": {"O": 0.94, "Si": 0.03, "Hf": 0.0, "Be": 0.02, "P": 0.0}, "lowest_empty_state_shares": {"O": 0.41, "Si": 0.0, "Hf": 0.59, "Be": 0.0, "P": 0.0}, "threshold_shift_V": 1.303, "largest_force_left_eV_per_angstrom": 0.111, "dopants": {"Be": {"effective_coordination_number": 2.94, "oxygen_bond_angstrom": 1.542, "share_of_its_oxygens_on_Si": 0.17, "share_of_its_oxygens_on_Hf": 0.67}, "P": {"effective_coordination_number": 3.89, "oxygen_bond_angstrom": 1.536, "share_of_its_oxygens_on_Si": 0.0, "share_of_its_oxygens_on_Hf": 0.88}}, "Si_O_Si_bridges": 46, "oxygens_on_one_Si": 4, "O_O_bonds": 0}, "structure_from_the_learned_potentials": {"cell_angstrom": [10.5, 10.5, 28.0], "elements": "O O O Si O Si O Si O O O Si Si O Si O Si O O Si O O O Si Si O O O Si Si O Si O Si O Si O Si O Si O O Si O Si O O O O Si O O O O O O O O O O Si O Si O Si O O O O O Si O O O O O Hf O Hf Hf Hf Hf O O O O Hf O O Hf O O Hf O O Hf O O Hf O O O Hf O O O O Hf O Hf Hf O O O Hf O Hf O Hf O Hf O O Hf O O O O O O O O O O Hf Hf O Hf O Hf O O Hf O O O Be O Be P O O O P O", "tags": "00010110010111000001011011011100011010101001101101001010110000110101000111112111221121212222221222112111212122122211121211122221211211212212211211111111111", "positions_angstrom": [[5.747, 2.725, 7.716], [1.735, 3.892, 5.748], [0.318, 4.396, 7.894], [6.306, 3.048, 9.193], [6.294, 5.914, 7.576], [5.629, 4.072, 11.73], [1.261, 3.841, 10.399], [0.259, 4.372, 6.267], [9.318, 0.576, 5.486], [8.773, 6.743, 12.229], [5.131, 6.697, 5.48], [9.669, 9.636, 10.704], [0.658, 4.995, 9.377], [0.424, 1.964, 12.235], [8.843, 1.992, 6.146], [10.344, 5.91, 5.864], [7.461, 5.685, 8.678], [9.013, 8.357, 6.126], [1.593, 8.544, 7.85], [6.61, 9.089, 11.079], [6.5, 4.325, 5.525], [5.595, 8.962, 9.843], [9.952, 9.98, 12.272], [5.953, 2.95, 6.127], [1.545, 7.946, 9.362], [6.436, 7.792, 12.056], [3.918, 0.04, 8.713], [9.892, 5.602, 10.197], [10.129, 5.983, 11.789], [4.196, 8.949, 9.073], [9.634, 3.344, 5.656], [9.035, 6.769, 6.328], [1.346, 0.962, 8.518], [0.944, 3.486, 12.01], [5.918, 2.582, 12.316], [6.416, 5.857, 5.947], [0.243, 8.621, 10.064], [2.049, 9.017, 6.367], [6.822, 1.747, 10.009], [10.226, 0.905, 8.549], [7.168, 6.53, 9.991], [4.352, 7.884, 7.819], [3.193, 3.701, 6.476], [1.592, 6.326, 9.204], [7.315, 6.496, 11.607], [0.735, 9.336, 5.51], [2.96, 8.44, 10.005], [6.936, 4.984, 12.002], [9.304, 1.963, 7.715], [6.856, 1.457, 11.628], [8.743, 6.346, 7.901], [9.842, 10.011, 7.822], [10.261, 4.506, 12.463], [4.4, 3.028, 5.563], [8.143, 9.13, 10.521], [3.531, 5.275, 6.957], [5.253, 3.851, 10.154], [2.183, 3.678, 12.996], [7.236, 1.981, 5.811], [2.794, 10.474, 6.475], [9.833, 9.723, 6.222], [7.792, 6.409, 5.372], [9.738, 1.024, 12.779], [8.324, 1.607, 12.251], [3.943, 6.858, 6.583], [9.76, 0.645, 10.053], [7.516, 4.09, 8.995], [0.862, 6.976, 12.051], [2.828, 7.73, 5.77], [3.059, 2.506, 7.598], [2.815, 0.906, 7.828], [6.307, 10.459, 11.891], [5.716, 0.175, 18.748], [2.543, 0.468, 15.331], [7.948, 5.048, 17.588], [1.619, 8.623, 14.355], [0.451, 5.547, 22.197], [10.468, 4.81, 18.045], [9.325, 0.715, 16.278], [4.022, 1.322, 18.517], [2.202, 8.211, 21.092], [7.45, 5.547, 22.197], [1.37, 7.002, 16.574], [2.14, 7.892, 19.001], [7.451, 6.8, 20.613], [5.669, 2.772, 18.738], [9.2, 8.21, 21.095], [2.182, 2.485, 19.045], [7.448, 4.076, 20.809], [5.697, 2.96, 21.099], [0.449, 9.326, 20.809], [9.198, 4.399, 22.624], [7.451, 0.295, 22.203], [7.448, 1.549, 20.621], [4.769, 0.643, 16.405], [0.45, 0.294, 22.203], [5.704, 9.648, 22.625], [2.2, 4.397, 22.627], [3.906, 6.864, 18.415], [0.324, 9.922, 16.836], [7.453, 9.328, 20.806], [3.955, 8.322, 16.892], [7.335, 6.794, 18.381], [7.517, 10.433, 16.781], [5.695, 1.592, 22.576], [5.514, 5.609, 18.194], [2.198, 6.84, 22.565], [1.592, 3.711, 17.524], [5.7, 6.842, 22.567], [3.949, 5.547, 22.195], [7.5, 1.348, 18.527], [3.946, 4.074, 20.807], [9.198, 9.646, 22.627], [9.201, 1.59, 22.576], [0.565, 6.689, 18.522], [2.524, 5.341, 18.311], [3.662, 4.296, 14.15], [2.197, 1.587, 22.578], [0.722, 0.78, 18.626], [5.697, 4.402, 22.621], [2.052, 9.14, 16.103], [5.15, 4.339, 15.616], [9.254, 0.376, 18.6], [2.198, 2.957, 21.102], [0.45, 6.799, 20.612], [3.95, 6.8, 20.612], [2.202, 9.645, 22.622], [0.313, 2.068, 17.142], [9.202, 6.84, 22.569], [9.265, 7.533, 18.826], [1.493, 4.532, 15.691], [0.45, 1.547, 20.62], [7.723, 2.476, 16.845], [7.003, 7.814, 16.782], [9.198, 2.959, 21.101], [6.25, 3.98, 17.13], [3.947, 1.548, 20.62], [5.703, 8.211, 21.093], [8.923, 2.932, 19.075], [3.952, 0.294, 22.203], [3.954, 9.327, 20.809], [2.558, 0.005, 18.234], [5.819, 9.322, 17.2], [0.45, 4.074, 20.81], [0.343, 6.413, 14.426], [5.666, 8.061, 18.958], [0.968, 7.579, 13.432], [4.077, 2.215, 14.422], [9.066, 4.093, 18.113], [1.492, 6.044, 15.3], [9.637, 0.948, 14.405], [4.512, 4.854, 12.544], [3.272, 2.447, 16.786], [3.669, 1.431, 15.617], [2.903, 6.17, 14.711]]}, "structure_after_r2SCAN": {"cell_angstrom": [10.5, 10.5, 28.0], "elements": "O O O Si O Si O Si O O O Si Si O Si O Si O O Si O O O Si Si O O O Si Si O Si O Si O Si O Si O Si O O Si O Si O O O O Si O O O O O O O O O O Si O Si O Si O O O O O Si O O O O O Hf O Hf Hf Hf Hf O O O O Hf O O Hf O O Hf O O Hf O O Hf O O O Hf O O O O Hf O Hf Hf O O O Hf O Hf O Hf O Hf O O Hf O O O O O O O O O O Hf Hf O Hf O Hf O O Hf O O O Be O Be P O O O P O", "tags": "00010110010111000001011011011100011010101001101101001010110000110101000111112111221121212222221222112111212122122211121211122221211211212212211211111111111", "positions_angstrom": [[5.747, 2.725, 7.716], [1.735, 3.892, 5.748], [0.318, 4.396, 7.894], [6.278, 3.078, 9.193], [6.294, 5.914, 7.576], [5.489, 4.062, 11.752], [1.118, 3.802, 10.455], [0.259, 4.372, 6.267], [9.318, 0.576, 5.486], [8.657, 6.721, 12.222], [5.131, 6.697, 5.48], [9.637, 9.638, 10.709], [0.598, 4.982, 9.392], [0.256, 1.914, 12.384], [8.843, 1.992, 6.146], [10.344, 5.91, 5.864], [7.461, 5.685, 8.678], [9.013, 8.357, 6.126], [1.593, 8.544, 7.85], [6.564, 9.103, 11.055], [6.5, 4.325, 5.525], [5.584, 8.962, 9.807], [9.838, 9.952, 12.302], [5.953, 2.95, 6.127], [1.524, 7.944, 9.362], [6.35, 7.818, 12.043], [3.918, 0.04, 8.713], [9.805, 5.588, 10.173], [9.986, 5.925, 11.773], [4.176, 8.948, 9.057], [9.634, 3.344, 5.656], [9.035, 6.769, 6.328], [1.346, 0.962, 8.518], [0.72, 3.433, 12.042], [5.782, 2.567, 12.336], [6.416, 5.857, 5.947], [0.232, 8.616, 10.103], [2.049, 9.017, 6.367], [6.751, 1.77, 10.027], [10.226, 0.905, 8.549], [7.115, 6.51, 9.996], [4.352, 7.884, 7.819], [3.193, 3.701, 6.476], [1.539, 6.316, 9.252], [7.194, 6.5, 11.608], [0.735, 9.336, 5.51], [2.946, 8.429, 10.001], [6.737, 5.032, 12.072], [9.304, 1.963, 7.715], [6.737, 1.457, 11.63], [8.743, 6.346, 7.901], [9.842, 10.011, 7.822], [10.008, 4.432, 12.428], [4.4, 3.028, 5.563], [8.102, 9.15, 10.524], [3.531, 5.275, 6.957], [5.208, 3.874, 10.155], [1.915, 3.669, 13.087], [7.236, 1.981, 5.811], [2.794, 10.474, 6.475], [9.833, 9.723, 6.222], [7.792, 6.409, 5.372], [9.554, 0.958, 12.86], [8.189, 1.595, 12.284], [3.943, 6.858, 6.583], [9.764, 0.642, 10.061], [7.516, 4.09, 8.995], [0.756, 6.847, 12.104], [2.828, 7.73, 5.77], [3.059, 2.506, 7.598], [2.815, 0.906, 7.828], [6.203, 10.454, 11.883], [5.219, -0.185, 18.845], [2.06, 0.239, 15.481], [7.511, 4.712, 17.771], [1.408, 8.343, 14.502], [-0.048, 5.146, 22.335], [10.002, 4.466, 18.324], [8.833, 0.495, 16.316], [3.537, 1.001, 18.627], [1.703, 7.81, 21.231], [6.951, 5.146, 22.335], [0.81, 6.728, 16.695], [1.656, 7.539, 19.141], [6.952, 6.399, 20.752], [5.195, 2.412, 18.87], [8.701, 7.81, 21.234], [1.684, 2.145, 19.167], [6.95, 3.675, 20.948], [5.198, 2.559, 21.237], [-0.05, 8.925, 20.948], [8.7, 3.998, 22.763], [6.953, -0.106, 22.341], [6.949, 1.148, 20.76], [4.296, 0.392, 16.522], [-0.049, -0.107, 22.342], [5.206, 9.247, 22.763], [1.701, 3.996, 22.765], [3.436, 6.532, 18.536], [-0.16, 9.684, 16.908], [6.954, 8.927, 20.944], [3.482, 8.016, 17.034], [6.848, 6.459, 18.518], [7.042, 10.121, 16.864], [5.196, 1.191, 22.714], [5.039, 5.266, 18.291], [1.7, 6.439, 22.703], [1.103, 3.409, 17.632], [5.201, 6.441, 22.705], [3.45, 5.146, 22.333], [7.03, 0.962, 18.649], [3.448, 3.673, 20.945], [8.699, 9.245, 22.766], [8.703, 1.189, 22.714], [0.063, 6.37, 18.648], [2.061, 5.025, 18.373], [3.459, 4.072, 14.186], [1.699, 1.186, 22.716], [0.208, 0.465, 18.708], [5.199, 4.0, 22.759], [1.614, 8.878, 16.268], [4.896, 4.002, 15.686], [8.766, 0.012, 18.745], [1.699, 2.556, 21.24], [-0.049, 6.398, 20.75], [3.452, 6.399, 20.75], [1.704, 9.244, 22.761], [-0.208, 1.794, 17.267], [8.704, 6.439, 22.707], [8.769, 7.206, 18.993], [0.724, 4.269, 15.863], [-0.049, 1.146, 20.758], [7.317, 2.12, 16.973], [6.541, 7.481, 16.924], [8.699, 2.558, 21.239], [5.848, 3.634, 17.27], [3.448, 1.147, 20.758], [5.204, 7.81, 21.231], [8.422, 2.563, 19.224], [3.453, -0.107, 22.341], [3.456, 8.926, 20.947], [2.069, -0.315, 18.334], [5.356, 8.999, 17.281], [-0.049, 3.673, 20.948], [0.05, 6.207, 14.421], [5.184, 7.707, 19.095], [0.787, 7.343, 13.522], [3.62, 1.962, 14.525], [8.616, 3.754, 18.308], [1.014, 5.725, 15.447], [9.304, 0.803, 14.48], [4.313, 4.716, 12.612], [2.817, 2.21, 16.9], [3.202, 1.188, 15.728], [2.512, 5.71, 15.087]]}, "run_times": ["melt and quench of 2 cells with the learned potential PET-MAD, 64 runs (155 atoms): 3,953 to 5,178 s each on 4 vCPUs (AMD EPYC).", "r²SCAN relaxation, 128 runs (155 atoms): 99 to 904 s each on 16 vCPUs (AMD EPYC, Intel Xeon).", "HSE06 single point, 3 runs (155 atoms): 358 to 512 s each on 16 vCPUs (AMD EPYC)."]}